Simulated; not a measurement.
{"material": "amorphous SiO₂/largely crystalline HfO₂ with an oxide layer of 50% Ge and 50% Nb", "family": "dipole layers between amorphous silica and largely crystalline hafnia", "design": {"dopant": "Nb", "codopant": "Ge", "share": 50}, "added_cations_1e14_per_cm2": {"Ge": 3.63, "Nb": 3.63}, "method": "Learned potentials made this structure. NEP89 quenched the two films, and PET-MAD relaxed them, and then, with every mass set to 25 u, melted the middle of the stack at 5000 K, held it at 3200 K for 4.5 ps, cooled it to 1400 K in 9 ps and then to 100 K, and relaxed it. r²SCAN at 500 eV (PAW, Γ point, dipole correction) then relaxed it for up to 12 steps, towards 0.12 eV/Å. Atoms tagged 0 stayed where the potentials put them, and those tagged 2 moved as one body. The undoped stacks' and crystalline oxides' values were calculated beforehand in the DFT code, with the same PAW files. A threshold shift is the vacuum step of a blank, which is the same stack with a layer of HfO₂, less this stack's.", "check_against_measurements": "This method missed its check: for six elements, differences between mean shifts were 0.32 V off, where 0.25 was allowed and predicting no change gives 0.44. That supports a large change's direction, and not its size. The other quantities are unchecked. No measured shift was compared for Ge. No measured shift was compared for Nb.", "limits": "There is no silicon channel, gate metal or fixed charge, and the layer was put at the interface by hand. The potentials have no explicit long-range electrostatics. PET-MAD's energies favour large dipoles more than r²SCAN's do, so it probably exaggerates differences between layers. The slab's free faces can set its gap. The melt's height is fixed by an assumed volume for each oxide, which the added thickness mostly repeats.", "note": "This is one small glass. Its step scatters from glass to glass by 0.6 to 1.2 V, depending on the layer, so only the mean of many is a prediction. A state's shares are as the DFT code divides it among the atoms, and another division would give other shares.", "zero_of_the_shifts": "The blank only adds HfO₂ to HfO₂, which should shift nothing, yet its vacuum step lies 0.26 ± 0.05 V from that of the stack with no layer, for an unknown cause. So the zero of these shifts is unsure by about that much, and those from the blank were mostly more negative than the measured ones. This layer's mean shift is negative from the blank and positive from the stack with no layer, so the calculation doesn't show which way it moves a threshold.", "threshold_shift_of_all_cells_V": {"mean": -0.135, "standard_error": 0.064, "cells": 125, "mean_from_the_stack_with_no_layer": 0.124}, "r2SCAN": {"vacuum_step_hafnia_less_silica_eV": -1.47, "slab_gap_eV": 3.618, "highest_filled_state_shares": {"O": 0.95, "Si": 0.0, "Hf": 0.03, "Ge": 0.02, "Nb": 0.0}, "lowest_empty_state_shares": {"O": 0.31, "Si": 0.0, "Hf": 0.05, "Ge": 0.01, "Nb": 0.63}, "threshold_shift_V": -0.384, "largest_force_left_eV_per_angstrom": 0.073, "dopants": {"Ge": {"effective_coordination_number": 4.1, "oxygen_bond_angstrom": 1.767, "share_of_its_oxygens_on_Si": 0.53, "share_of_its_oxygens_on_Hf": 0.13}, "Nb": {"effective_coordination_number": 4.34, "oxygen_bond_angstrom": 1.914, "share_of_its_oxygens_on_Si": 0.22, "share_of_its_oxygens_on_Hf": 0.61}}, "Si_O_Si_bridges": 42, "oxygens_on_one_Si": 12, "O_O_bonds": 0}, "structure_from_the_learned_potentials": {"cell_angstrom": [10.5, 10.5, 29.0], "elements": "O O O O O O O O O O Si O O Si O Si O Si Si Si O O Si O Si Si O O O O O O O O O Si Si Si Si O O O O Si Si Si Si O O O O O O Si O Si Si Si O Si Si O O O Si O O O O O O O Hf O O Hf O O O Hf Hf O Hf O Hf Hf Hf Hf O Hf O O Hf O O O Hf Hf Hf O O O O O O O O O O O O Hf Hf O Hf Hf O O O Hf O O Hf O O O O O Hf O O O O O O Hf O O Hf O O O O Hf Ge O O O O Ge O Nb O O Ge O O Ge O O O O Nb Nb O O Nb O O O", "tags": "00000010100110011001011100111000000101111111001101010010101110101011111111121122221111221121212211222221111222121122121111112121212212212211222211111111111111111111111111", "positions_angstrom": [[5.554, 1.892, 6.041], [6.562, 4.452, 5.532], [10.26, 9.547, 7.478], [0.335, 1.472, 8.597], [4.855, 10.169, 7.405], [3.696, 0.195, 5.064], [9.691, 5.944, 12.059], [0.95, 10.071, 5.151], [1.456, 2.153, 13.324], [6.982, 8.707, 7.506], [5.445, 3.518, 6.335], [3.619, 8.53, 16.139], [3.844, 0.431, 11.815], [2.313, 3.588, 5.968], [0.058, 5.784, 7.744], [3.62, 7.073, 9.448], [3.542, 3.714, 14.112], [0.138, 5.9, 6.129], [1.889, 1.726, 8.2], [5.335, 7.396, 13.655], [4.656, 7.613, 8.31], [2.55, 6.153, 8.647], [4.556, 4.85, 14.641], [7.484, 3.574, 9.755], [2.177, 0.62, 5.525], [10.296, 10.442, 8.807], [5.837, 4.353, 11.699], [3.25, 0.224, 14.418], [7.449, 2.374, 12.178], [8.821, 9.131, 5.448], [3.919, 3.954, 5.877], [5.776, 3.847, 7.925], [0.394, 7.495, 5.779], [2.238, 0.575, 7.133], [6.264, 9.827, 5.265], [4.41, 10.461, 13.277], [7.304, 8.705, 5.893], [3.829, 1.732, 10.807], [0.976, 6.016, 9.016], [10.01, 3.294, 11.645], [8.771, 10.404, 9.47], [6.555, 5.93, 9.778], [0.488, 7.435, 9.599], [2.441, 3.405, 12.951], [7.601, 5.665, 5.975], [6.919, 4.729, 8.729], [7.708, 9.534, 10.388], [4.731, 8.861, 13.325], [7.612, 5.646, 7.597], [4.229, 6.23, 10.676], [9.173, 5.46, 5.528], [2.873, 8.326, 10.187], [2.057, 3.175, 7.516], [10.387, 9.056, 5.935], [0.858, 9.961, 9.918], [5.102, 0.3, 5.921], [5.732, 5.877, 11.172], [5.566, 8.991, 8.271], [0.746, 4.89, 10.123], [1.297, 8.533, 10.468], [6.558, 3.056, 11.018], [7.103, 7.134, 5.438], [4.207, 6.215, 13.818], [1.957, 2.213, 5.102], [0.218, 4.754, 11.644], [1.336, 4.87, 5.618], [6.205, 9.36, 9.718], [1.502, 4.707, 12.656], [5.387, 2.066, 10.458], [0.735, 8.33, 11.974], [2.926, 1.554, 9.461], [8.505, 8.151, 10.759], [4.418, 3.663, 17.754], [1.951, 10.055, 17.561], [0.814, 8.824, 15.095], [1.249, 7.3, 22.403], [6.195, 6.918, 12.334], [10.013, 1.817, 18.376], [8.248, 5.934, 23.879], [9.999, 4.634, 23.508], [4.751, 2.05, 22.406], [4.751, 5.931, 23.875], [9.927, 5.639, 19.785], [8.032, 4.436, 20.055], [1.197, 3.281, 18.453], [8.342, 8.001, 18.118], [6.497, 9.883, 23.505], [6.501, 4.638, 23.506], [10.214, 7.028, 18.292], [6.305, 0.428, 19.808], [6.497, 8.411, 22.113], [9.505, 3.093, 14.349], [1.248, 2.049, 22.407], [1.212, 4.658, 20.022], [1.247, 8.74, 23.928], [8.247, 0.681, 23.882], [4.812, 8.531, 17.888], [10.158, 0.545, 19.857], [9.997, 9.885, 23.506], [3.0, 3.16, 22.122], [9.999, 3.161, 22.12], [8.246, 8.74, 23.925], [4.752, 3.491, 23.932], [5.159, 2.417, 16.158], [6.58, 1.623, 18.208], [4.466, 5.125, 16.267], [3.061, 2.158, 18.27], [4.745, 0.681, 23.878], [9.999, 8.41, 22.116], [2.999, 8.412, 22.116], [4.755, 1.694, 20.343], [8.248, 7.299, 22.401], [2.99, 5.876, 19.744], [8.204, 1.511, 20.212], [4.748, 7.299, 22.401], [3.0, 4.634, 23.508], [1.265, 1.925, 20.234], [1.249, 5.93, 23.876], [8.297, 6.371, 16.632], [6.39, 5.702, 19.744], [8.706, 9.063, 16.37], [6.167, 6.975, 17.915], [1.146, 8.418, 18.762], [6.224, 4.67, 14.672], [8.25, 3.492, 23.932], [8.168, 7.008, 20.023], [9.996, 5.882, 21.92], [6.875, 9.266, 18.858], [8.249, 2.048, 22.408], [8.266, 2.406, 16.551], [1.248, 3.488, 23.936], [2.991, 0.633, 21.921], [6.581, 4.413, 17.808], [2.999, 5.884, 21.922], [9.994, 0.632, 21.923], [3.0, 0.766, 19.744], [4.748, 8.739, 23.929], [6.496, 0.633, 21.922], [8.243, 2.992, 18.598], [4.811, 6.996, 20.288], [1.246, 0.68, 23.88], [6.5, 5.883, 21.918], [6.501, 3.162, 22.119], [2.997, 9.886, 23.506], [9.574, 7.686, 12.066], [3.012, 7.531, 18.454], [3.224, 3.003, 11.601], [2.698, 4.688, 18.055], [1.254, 7.126, 20.324], [9.951, 2.366, 15.885], [4.446, 9.905, 19.288], [6.464, 1.179, 16.215], [4.699, 4.536, 19.6], [1.422, 9.903, 20.085], [10.217, 2.234, 13.01], [0.03, 0.705, 15.543], [7.226, 10.127, 11.812], [7.464, 0.838, 13.016], [5.631, 10.126, 16.659], [0.871, 3.135, 16.472], [9.82, 4.282, 18.313], [7.824, 0.461, 14.778], [6.659, 5.774, 16.212], [9.498, 9.678, 14.876], [9.689, 9.393, 18.884], [9.429, 0.656, 12.928], [2.312, 9.724, 15.744], [5.708, 0.853, 13.727], [6.154, 7.325, 15.083], [9.008, 8.371, 13.578]]}, "structure_after_r2SCAN": {"cell_angstrom": [10.5, 10.5, 29.0], "elements": "O O O O O O O O O O Si O O Si O Si O Si Si Si O O Si O Si Si O O O O O O O O O Si Si Si Si O O O O Si Si Si Si O O O O O O Si O Si Si Si O Si Si O O O Si O O O O O O O Hf O O Hf O O O Hf Hf O Hf O Hf Hf Hf Hf O Hf O O Hf O O O Hf Hf Hf O O O O O O O O O O O O Hf Hf O Hf Hf O O O Hf O O Hf O O O O O Hf O O O O O O Hf O O Hf O O O O Hf Ge O O O O Ge O Nb O O Ge O O Ge O O O O Nb Nb O O Nb O O O", "tags": "00000010100110011001011100111000000101111111001101010010101110101011111111121122221111221121212211222221111222121122121111112121212212212211222211111111111111111111111111", "positions_angstrom": [[5.554, 1.892, 6.041], [6.562, 4.452, 5.532], [10.26, 9.547, 7.478], [0.335, 1.472, 8.597], [4.855, 10.169, 7.405], [3.696, 0.195, 5.064], [9.623, 5.911, 11.983], [0.95, 10.071, 5.151], [1.385, 2.123, 13.245], [6.982, 8.707, 7.506], [5.445, 3.518, 6.335], [3.495, 8.55, 16.05], [3.796, 0.448, 11.762], [2.313, 3.588, 5.968], [0.058, 5.784, 7.744], [3.609, 7.074, 9.435], [3.432, 3.732, 14.064], [0.138, 5.9, 6.129], [1.889, 1.726, 8.2], [5.244, 7.43, 13.586], [4.656, 7.613, 8.31], [2.538, 6.171, 8.622], [4.431, 4.89, 14.552], [7.486, 3.581, 9.756], [2.177, 0.62, 5.525], [10.296, 10.442, 8.807], [5.833, 4.374, 11.693], [3.158, 0.256, 14.345], [7.424, 2.377, 12.16], [8.821, 9.131, 5.448], [3.919, 3.954, 5.877], [5.776, 3.847, 7.925], [0.394, 7.495, 5.779], [2.238, 0.575, 7.133], [6.264, 9.827, 5.265], [4.329, 10.489, 13.23], [7.304, 8.705, 5.893], [3.808, 1.76, 10.784], [0.973, 6.018, 9.008], [9.968, 3.249, 11.547], [8.771, 10.411, 9.475], [6.557, 5.937, 9.768], [0.477, 7.428, 9.602], [2.353, 3.392, 12.899], [7.601, 5.665, 5.975], [6.919, 4.729, 8.729], [7.696, 9.532, 10.371], [4.651, 8.896, 13.26], [7.612, 5.646, 7.597], [4.212, 6.201, 10.641], [9.173, 5.46, 5.528], [2.864, 8.311, 10.201], [2.057, 3.175, 7.516], [10.387, 9.056, 5.935], [0.861, 9.954, 9.913], [5.102, 0.3, 5.921], [5.716, 5.889, 11.146], [5.566, 8.991, 8.271], [0.745, 4.877, 10.094], [1.288, 8.523, 10.469], [6.543, 3.076, 11.008], [7.103, 7.134, 5.438], [4.104, 6.255, 13.72], [1.957, 2.213, 5.102], [0.154, 4.719, 11.585], [1.336, 4.87, 5.618], [6.195, 9.37, 9.708], [1.405, 4.686, 12.629], [5.367, 2.094, 10.456], [0.699, 8.311, 11.965], [2.933, 1.555, 9.438], [8.48, 8.143, 10.722], [4.247, 3.7, 17.634], [1.884, 10.133, 17.5], [0.719, 8.86, 15.057], [1.045, 7.36, 22.26], [6.146, 6.955, 12.295], [9.824, 1.869, 18.221], [8.045, 5.994, 23.736], [9.795, 4.695, 23.364], [4.547, 2.111, 22.263], [4.547, 5.992, 23.732], [9.746, 5.707, 19.655], [7.848, 4.493, 19.94], [1.014, 3.352, 18.322], [8.175, 8.063, 17.996], [6.293, 9.944, 23.362], [6.298, 4.698, 23.363], [10.043, 7.097, 18.17], [6.104, 0.49, 19.671], [6.294, 8.471, 21.97], [9.394, 3.062, 14.221], [1.044, 2.109, 22.264], [1.036, 4.726, 19.888], [1.044, 8.8, 23.785], [8.043, 0.742, 23.739], [4.663, 8.558, 17.818], [9.958, 0.613, 19.714], [9.793, 9.946, 23.363], [2.796, 3.221, 21.978], [9.795, 3.221, 21.976], [8.042, 8.801, 23.782], [4.548, 3.551, 23.789], [4.99, 2.449, 16.047], [6.406, 1.663, 18.078], [4.337, 5.181, 16.17], [2.872, 2.222, 18.131], [4.542, 0.742, 23.734], [9.795, 8.471, 21.973], [2.795, 8.472, 21.972], [4.549, 1.759, 20.191], [8.044, 7.359, 22.257], [2.807, 5.928, 19.598], [8.014, 1.584, 20.079], [4.544, 7.36, 22.258], [2.796, 4.695, 23.365], [1.068, 1.986, 20.083], [1.046, 5.99, 23.733], [8.164, 6.383, 16.55], [6.216, 5.754, 19.619], [8.553, 9.088, 16.255], [6.022, 7.003, 17.801], [0.972, 8.487, 18.645], [6.095, 4.698, 14.584], [8.046, 3.552, 23.789], [7.992, 7.068, 19.902], [9.792, 5.942, 21.777], [6.682, 9.304, 18.751], [8.045, 2.109, 22.264], [8.088, 2.451, 16.415], [1.044, 3.549, 23.792], [2.787, 0.693, 21.778], [6.422, 4.431, 17.705], [2.795, 5.944, 21.778], [9.791, 0.693, 21.779], [2.802, 0.809, 19.582], [4.544, 8.8, 23.786], [6.292, 0.694, 21.778], [8.047, 3.056, 18.469], [4.634, 7.074, 20.136], [1.042, 0.741, 23.737], [6.297, 5.943, 21.775], [6.298, 3.222, 21.975], [2.793, 9.947, 23.363], [9.542, 7.653, 12.019], [2.83, 7.586, 18.345], [3.179, 3.024, 11.566], [2.525, 4.745, 17.916], [1.056, 7.19, 20.189], [9.79, 2.385, 15.791], [4.272, 9.964, 19.178], [6.299, 1.207, 16.078], [4.517, 4.61, 19.464], [1.213, 9.963, 19.97], [10.151, 2.194, 12.92], [-0.095, 0.727, 15.492], [7.179, 10.107, 11.793], [7.391, 0.836, 12.969], [5.48, 10.159, 16.557], [0.68, 3.223, 16.351], [9.633, 4.34, 18.205], [7.723, 0.463, 14.708], [6.533, 5.803, 16.117], [9.413, 9.691, 14.788], [9.504, 9.461, 18.748], [9.374, 0.606, 12.883], [2.216, 9.772, 15.677], [5.622, 0.891, 13.684], [6.049, 7.369, 15.012], [8.97, 8.328, 13.526]]}, "run_times": ["melt and quench of 2 cells with the learned potential PET-MAD, 64 runs (170 atoms): 2,487 to 5,472 s each on 4 vCPUs (AMD EPYC, Intel Xeon).", "r²SCAN relaxation, 128 runs (170 atoms): 121 to 1,749 s each on 16 vCPUs (AMD EPYC, Intel Xeon).", "HSE06 single point, 4 runs (170 atoms): 461 to 986 s each on 16 vCPUs (AMD EPYC, Intel Xeon)."]}